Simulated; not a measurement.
{"formula": "Hf2ZnAl5", "space_group": "Pbam", "property": "electric field gradients and quadrupole couplings", "method": {"name": "r²SCAN", "program": "dft", "known_error": "In our tests on 74 crystals, 83 quadrupole couplings of various elements lay typically 10% from the measured ones, and within 25% four times in five, though small ones can be far off."}, "notes": ["The gradients are for atoms at rest. Vzz is the tensor's principal value of largest size. A coupling is the size of eQVzz/h, for the isotope's tabulated quadrupole moment Q (Stone, IAEA, INDC(NDS)-0833, 2021). A site's number counts its element's sites in the structure's order.", "Spin–orbit coupling is left out, which can move the gradients at and beside Hf. In our tests it moved some heavy elements' by next to nothing, and Bi's in Bi₂Se₃ by over half."], "caution": "Some of these results are doubtful; see the notes after them.", "values": {"sites": {"Hf": {"Vzz_1e21_V_per_m2": null}, "Zn": {"Vzz_1e21_V_per_m2": 3.71, "asymmetry": 0.03, "isotope": "67Zn", "quadrupole_coupling_size_MHz": 10.9, "highest_NQR_line_MHz": 3.28}, "Al1": {"Vzz_1e21_V_per_m2": 2.56, "asymmetry": 0.05, "Vzz_axis": "at 41° to its shortest bond (to Zn)", "isotope": "27Al", "quadrupole_coupling_size_MHz": 9.07, "highest_NQR_line_MHz": 2.72}, "Al2": {"Vzz_1e21_V_per_m2": 2.47, "asymmetry": 0.11, "Vzz_axis": "along c", "isotope": "27Al", "quadrupole_coupling_size_MHz": 8.76, "highest_NQR_line_MHz": 2.62}, "Al3": {"Vzz_1e21_V_per_m2": 2.51, "asymmetry": 0.0, "Vzz_axis": "at 43° to its shortest bond (to Zn)", "isotope": "27Al", "quadrupole_coupling_size_MHz": 8.89, "highest_NQR_line_MHz": 2.67}}}, "structure": {"cell": {"a": 5.713, "b": 11.412, "c": 4.055}, "sites": [["Hf", "4g", 0.2452, 0.373, 0], ["Zn", "2b", 0, 0, 0.5], ["Al", "2d", 0, 0.5, 0.5], ["Al", "4g", 0.2447, 0.1228, 0], ["Al", "4h", 0.0022, 0.7519, 0.5]], "relaxed_in": "r²SCAN", "starting_structure": "a calculated one from the Alexandria database"}, "ground_state": {"method": "r²SCAN", "program": "dft", "energy_above_hull_meV_per_atom": 9, "magnetic_order": "none"}, "notes_on_the_results": {"notes": ["In 10²¹ V/m², Vzz comes out as +0.72 (asymmetry 0.12) at Hf. That isn't given as a value, since it changes much with the k-points.", "By Löwdin's projections, Al1's p orbital along the axis of Vzz holds 0.69 electrons, and the two across it 0.81 each on average; Al2's p orbital along the axis of Vzz holds 0.69 electrons, and the two across it 0.82 each on average; Al3's p orbital along the axis of Vzz holds 0.67 electrons, and the two across it 0.80 each on average. These counts move charge from anions to cations, so they compare only between sites with like neighbours, and to about 0.03 electron. In our tests an imbalance of under 0.2 electron followed the gradient poorly.", "At Zn, a coarser mesh of k-points may change the gradient by up to a quarter, or by 0.04 × 10²¹ V/m² where it is small."]}, "run_times": {"this_property": ["r²SCAN single point with electric field gradients, 2 runs (16 atoms): 15 s (324 k-points) and 21 s (704 k-points) on 16 vCPUs (AMD EPYC).", "r²SCAN single point (16 atoms, 324 k-points): 15 s on 16 vCPUs (AMD EPYC).", "Together these used 14 vCPU-minutes."]}}